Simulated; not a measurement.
{"formula": "Mg14GaBi", "space_group": "P-6m2", "property": "plasma frequency and Fermi velocity", "method": {"name": "r²SCAN", "program": "The DFT code and BoltzTraP2 26.3.1", "known_error": "In our tests on 28 metals, its plasma frequencies missed the measured ones by 13% in the median and were mostly too high, most of all in the magnets Fe and FeSn, at 1.7 and 2.6 times the measured."}, "notes": ["BoltzTraP2 interpolated the bands from 850 irreducible k-points. The sums over the Fermi surface are at 300 K, without spin–orbit coupling. The plasma frequency is Drude's, unscreened. All electrons are taken to have one mean free path λ, which isn't calculated. Correlations that make electrons heavier are left out."], "caution": "The crystal's structure or ground state is in some doubt; see the notes after the results.", "values": {"plasma_frequency_eV": 4.62, "rms_fermi_velocity_1e5_m_per_s": 7.45, "resistivity_times_mean_free_path_1e-16_ohm_m2": 18.1, "lowest_plasma_frequency_eV": 4.49, "highest_plasma_frequency_eV": 4.87, "resistivity_times_mean_free_path_along_best_axis_1e-16_ohm_m2": 16.9, "resistivity_times_mean_free_path_along_worst_axis_1e-16_ohm_m2": 18.8}, "structure": {"cell": {"a": 6.328, "c": 10.348}, "sites": [["Mg", "2g", 0, 0, 0.2506], ["Mg", "3j", 0.835, 0.165, 0], ["Mg", "3k", 0.8332, 0.1668, 0.5], ["Mg", "6n", 0.5006, 0.4994, 0.241], ["Ga", "1c", "1/3", "2/3", 0], ["Bi", "1d", "1/3", "2/3", 0.5]], "relaxed_in": "r²SCAN", "starting_structure": "a calculated one from the Materials Project"}, "ground_state": {"method": "r²SCAN", "program": "dft", "energy_above_hull_meV_per_atom": 56, "magnetic_order": "none"}, "notes_on_the_results": {"notes": ["The plasma frequency is 4.49 eV in the ab plane and 4.87 along c, with a root mean square of 4.62. On their own k-mesh, these sums have 0.33 states per eV and atom at the Fermi level.", "The resistivity times λ is 18.8 × 10⁻¹⁶ Ω m² in the ab plane and 16.9 along c, with a harmonic mean of 18.1.", "The remaining notes are on the crystal's structure and ground state.", "Learned potentials relaxed some other structures of this formula and put them higher, and DFT didn't calculate them, so one may still be lower."]}, "run_times": {"this_property": ["r²SCAN single point with band energies, 9 runs (16 atoms, 196 k-points): from 17 s (bands at 336 k-points) to 92 s (bands at 850 k-points) on 16 vCPUs, summing to 5.9 min.", "BoltzTraP2, band interpolation and Boltzmann transport, 5 runs (16 atoms): from 5 s (9 bands, 30 irreducible k-points) to 13 s (10 bands, 850 irreducible k-points) on 4 vCPUs (Intel Xeon), summing to 42 s.", "Together these used 97 vCPU-minutes."]}}